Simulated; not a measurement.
{"film": "amorphous InGaZnO₄", "defect": "a proton", "series": "Protons in whole cells of amorphous In–Ga–Zn oxides, from film to film", "method": "Plane-wave PAW DFT in our DFT code, at the one k-point (¼, ¼, ¼) and at the film's own fixed lattice. r²SCAN found the structures, with the middle of a smooth cutoff at 330 eV in the searches and then at 540 eV. HSE06, DD-PBE0 and HISS are single points at those structures, at 510 eV. DD-PBE0 has 1/ε∞ = 0.276 of exact exchange, by the film's calculated ε∞, and HISS is a double range-separated hybrid. An even number of electrons was relaxed without spin, and then tested for a lower magnetic state in r²SCAN, but not in the hybrids. \"HSE06, relaxed\" has each structure converged again in HSE06. The search alone was at the k-point (½, ½, ½). A site is named by the metals about its O in the perfect film. The proton was relaxed from three starts on every O, and from more on the lower ones, with no anneal of the film. The hydride was relaxed in holes throughout the cell, and again about the lowest. A minimum or a hop wasn't kept if its atoms that move over 0.5 Å are 20 or more, and form a chain across the cell, and so join their own images. A glass can relax for good when it's disturbed. So at low or limiting minima the defect was undone and the film relaxed, and any gain of over 0.05 eV was added back there, and at each minimum that is nearer to that film than to the first. That test can miss a gain, so a low site may still owe some of its depth to one. It can also find a gain that a form hadn't taken, which puts that form too high. At −1, H was also searched throughout the cell as a hydroxyl beside two electrons that metals trap, mostly by drawing two metals together as the O between them made way. That search was at (¼, ¼, ¼), and passed over any form whose undoing left the glass itself lower. Each such form has its own correction for images. It had no hops, so how fast it arises is unknown. Hops between those minima were then tried in rounds, the likeliest to carry the flow first, by nudged elastic bands or from guessed saddles, and each saddle was converged and relaxed down both sides. It gets the lesser of their gains, and lies no lower than either. A converged elastic band also joins its own ends, at its top, and a low one that failed to was run longer, with twice the images. A band can step over a narrow saddle or a gain, or pass through a minimum or a hop that spans the cell, and so may join its ends too low. The search paired only minima whose O lie within 3.5 Å in the perfect film, and tried at most two hops between two O. But the film can shift two O together, so a last stage also allowed pairs whose O lie further apart, and any hop that was guessed to be low. It tried those that were likely to lower the way across, in up to six rounds. The long-range barrier is the top of the lowest way that was found from a site to its own periodic image, over the cell's lowest site, without the zero-point energy. The diffusivity D is that of one defect in equilibrium on the whole periodic network, as the mean of three axes. The search aims at the lowest way in any direction, so D is often that of one channel, which repeats from cell to cell. Rates are from harmonic transition-state theory with quantum modes and no thermal expansion, times Skodje and Truhlar's tunnelling factor for a parabolic barrier. A prefactor is one saddle's rate divided by exp(−barrier/kT), so it includes the zero-point energy, which the barrier leaves out. Every method's rate has r²SCAN's prefactor, in which any other mode within 15 cm⁻¹ of zero counts as 15. The modes are the whole cell's, at the search's settings. A site's share of the time includes its vibrations' free energy, and a rate from the lowest site counts only for that site's share. Only the sites and saddles that matter most were converged at 540 eV, and have their own hybrids and modes. The rest keep the search's energies, moved as those moved on average, though a hybrid can reorder them by a few tenths of an eV. A linear fit of ours, of the hybrids' energies to interatomic distances, then picked any further minima of charge +1 that a hybrid might put under the lowest, and up to three of those were converged too. One was passed over if it lay in another relaxed film, or if its own or a neighbour's undoing showed a gain in r²SCAN, or by that fit one of over half its depth in a hybrid. No value is the fit's. It also picked saddles to converge, where their assumed heights made a hybrid's way across seem too low or too high. A step's free energy is never taken as lower than that of either end. Where unconverged minima more than halved D in that way, the weightiest were converged too. A missed hop would make D too low, and a missed deeper site too high. A real film also has rarer and deeper sites than one cell, and other defects that trap, so fewer defects should move more slowly there. A formation energy has the Fermi level at the same method's conduction edge, with the atoms at rest, counts O from ½O₂ and H from ½H₂, and has Kumagai and Oba's correction for a charge's images, as the mean over the cell's converged structures at that charge. The level is the Fermi level at which the lowest forms that were found at the two charges tie, wherever they lie in the cell. It's counted from that edge, so one in the gap is negative. D at the edge is for the Fermi level at the conduction edge, if the proton freely becomes the cell's lowest hydride or, where that was searched, its lowest hydroxyl beside two trapped electrons, which are assumed not to move. It counts H's own three modes in each. A hydride can in fact hop, which may raise it by several decades where the (+1/−1) level is in the gap, while a lower form at −1 would lower it. In, Ga and Zn count as bonded to O within 2.65, 2.35 and 2.5 Å, and to H within 2.45, 2.2 and 2.25. A bond to O is broken or made if it passes that by 0.15 Å on both sides.", "film's_making": "The film is modelled by 8 cubic, periodic and stoichiometric cells of 168 atoms, with no surface and no hydrogen of their own. A learned potential cooled each from a melt, at 10 K/ps from 1,900 to 700 K, at no pressure. r²SCAN relaxed the cells to zero pressure, though a cube keeps a shear stress of about 1 GPa, and aged them: it put a vacancy (neutral, and +2) or a proton at each O, or a hydride beside each metal atom, relaxed, undid that and relaxed again, and kept any form that was over 0.04 eV lower with no O–O or metal–metal bond. A wider search can still find lower ones. A sputtered or ALD film isn't made so, and its structure may differ.", "known_errors": "In six cells of different compositions, r²SCAN's search went on with more starts at every O and about 70% more hops, but within its limits on which minima it pairs. That moved the barrier by at most 0.04 eV (3%), and D at 300 °C by at most 0.4 of a decade. An anneal by a learned potential, of 32 ps at up to 900 K, then led to a deeper site in two, by 0.12 and 0.18 eV (9 and 15% of the barrier, and about a decade in D), or in all six, by up to 0.5, if changes that span the cell count. In 14 cells the lowest site and the two weightiest saddles were converged again in a cell eight times as large, in r²SCAN at the lower cutoff and with no new search. The heights of 27 saddles moved by 0.12 eV (root mean square; 9% of the mean barrier), and by up to 0.3, while 1 didn't converge. None of those cells was of lowered density. Some of a site's depth in a hybrid may be a gain of the film's that r²SCAN lacks. The remaining tests were of single hops in such films. At the full cutoff and with opposite finite differences, 12 hops' r²SCAN prefactors moved by 0.08 of a decade (root mean square; 20%), but the harmonic approximation itself wasn't tested. At the same structures, 31 r²SCAN barriers differed in VASP by 0.05 eV (root mean square; 6%). Against the RPA at the same structures, 36 barriers of defects with H were on average 12% lower in r²SCAN, and 7 to 8% in HSE06 and DD-PBE0, while HISS's scattered by 12%. For 24 of bare vacancies, the root mean square difference was 5% in HSE06 and DD-PBE0, 10% in r²SCAN and 14% in HISS.", "lab_check": "For H⁺ in crystalline In₂O₃, HSE06's diffusivity at 450 °C was 6 times the measured one, within our bar of 30 times, but its activation energy was 44% (0.21 eV) too high, which misses our bar of 25%. In amorphous InGaZnO₄, HSE06's diffusivity (a geometric mean of eight cells) was off from four measured ones by a factor of 12 (from the logarithms' root mean square), within the bar of 30, being about 12 times too low at 100 °C and 19 times too high at 400. Its activation energy was 54% (0.44 eV) over the slope through those four, which misses the bar of 25%, and the other methods' were 46 to 68% over. The search was widened after the first comparison, in which HSE06 had a factor of 14 and 61%. The four are from one study, by way of a later paper's figure, of films rich in H whose ratio we took to be 1:1:1, and don't lie on one line: deuterium's slope up to 200 °C is 0.89 eV, and H's from 300 °C is 1.29. In crystalline ZnO, where we set no bar as measured slopes disagree, HSE06's diffusivity at 300 °C was about 85 times two measured ones, which traps may lower. Models of films' anneals and transistors' drift that were built on like calculations have missed their tests against measurements.", "cell": {"name": "cell 1", "atoms": "In24 Ga24 Zn24 O96", "side_Å": 12.93, "film's_density_g/cm³": 5.84, "defects_per_cm³": "5e+20"}, "search": "432 relaxations and 371 tried hops (11 of them in the last stage) gave 328 minima and 300 saddles that were kept. Of those, 7 sites and 21 tops were converged at 540 eV and kept, which in r²SCAN at 300 °C have 92% of the defect's time and 73% of the resistance. The main ones are given.", "lowest_sites": [{"site": "O 76 (InGaZn)", "hydrogen": [{"nearest_O_Å": 1.04, "next_O_Å": 1.44, "between_those_O_Å": 2.47, "nearest_O's_metals": "Ga at 1.84 Å (4 O), In at 2.12 Å (5 O)", "Bader_charge_e": 0.64}], "film's_change": {"furthest_move": "Zn by 0.81 Å", "move_over_0.5_Å": "1 Zn and 1 O", "bonds_broken": "2 Zn–O", "bonds_made": "1 Zn–O"}, "over_the_lowest_eV": {"r²SCAN": 0.0, "HSE06": 0.0, "DD-PBE0": 0.0, "HISS": 0.0, "HSE06, relaxed": 0.0}, "share_of_the_defect's_time_in_r²SCAN": {"100 °C": "55%", "400 °C": "22%"}}, {"site": "O 76 (InGaZn)", "hydrogen": [{"nearest_O_Å": 1.05, "next_O_Å": 1.42, "between_those_O_Å": 2.46, "nearest_O's_metals": "Ga at 1.84 Å (4 O), In at 2.13 Å (5 O)", "Bader_charge_e": 0.64}], "film's_change": {"furthest_move": "O by 0.60 Å", "move_over_0.5_Å": "1 O", "bonds_broken": "1 Zn–O"}, "over_the_lowest_eV": {"r²SCAN": 0.07, "HSE06": 0.11, "DD-PBE0": 0.12, "HISS": 0.18, "HSE06, relaxed": 0.11}, "share_of_the_defect's_time_in_r²SCAN": {"100 °C": "37%", "400 °C": "30%"}}], "lowest_way_across_in_r²SCAN": {"steps": 18, "sites": "O 139 (Ga2Zn), O 106 (GaZn2), O 131 (InGaZn2), O 113 (InGa2Zn), O 121 (Ga2Zn), O 109 (InGaZn), O 96 (In3Zn), O 125 (In2Zn), O 139 (Ga2Zn)"}, "limiting_steps": [{"step": "the proton moves to another O", "top": "a saddle", "sites": ["GaZn2", "In2GaZn"], "H_moves_Å": 1.73, "film's_change": {"furthest_move": "O by 0.96 Å", "move_over_0.5_Å": "1 O", "bonds_broken": "2 In–O", "bonds_made": "1 Ga–O"}, "hydrogen": [{"nearest_O_Å": 1.192, "next_O_Å": 1.29, "between_those_O_Å": 2.38, "nearest_O's_metals": "Ga at 1.88 Å (4 O), Zn at 2.01 Å (4 O), Zn at 2.07 Å (4 O)", "Bader_charge_e": 0.61}], "atoms_within_3.5_Å_of_the_moving_H_xyz": "H 0.00 0.00 0.00; O 0.41 -0.08 1.12; O 0.15 -0.35 -1.23; Zn 0.85 -1.76 0.11; Ga 1.68 1.30 1.02; O 1.42 2.12 -0.62; Ga 1.26 1.02 -2.16; O -1.42 2.39 1.25; Zn 0.00 -0.87 2.98; In -1.28 -0.48 -2.84; O -0.45 -3.16 0.02; O -2.68 -1.25 -1.21; O 3.29 0.37 0.87", "imaginary_wavenumber_cm⁻¹": 1105, "over_the_lowest_site_eV": {"r²SCAN": 1.34, "HSE06": 1.52, "DD-PBE0": 1.58, "HISS": 1.84, "HSE06, relaxed": 1.51}, "prefactor_from_r²SCAN's_lowest_site_THz": {"100 °C": 18000.0, "200 °C": 5900.0, "300 °C": 3200.0, "400 °C": 2200.0}, "share_of_the_network's_resistance_in_r²SCAN": {"100 °C": "16%", "400 °C": "7%"}}, {"step": "the proton moves to another O", "top": "a saddle", "sites": ["GaZn2", "Ga2Zn"], "H_moves_Å": 2.1, "film's_change": {"furthest_move": "Zn by 1.26 Å", "move_over_0.5_Å": "2 Zn", "bonds_broken": "2 Zn–O", "bonds_made": "1 In–O and 1 Zn–O"}, "hydrogen": [{"nearest_O_Å": 1.188, "next_O_Å": 1.26, "between_those_O_Å": 2.41, "nearest_O's_metals": "Ga at 1.90 Å (4 O), Ga at 1.95 Å (4 O), Zn at 2.43 Å (5 O)", "Bader_charge_e": 0.6}], "atoms_within_3.5_Å_of_the_moving_H_xyz": "H 0.00 0.00 0.00; O -1.11 -0.20 0.37; O 1.24 0.26 0.03; Zn 0.85 -1.20 1.40; Ga -1.71 1.50 -0.22; Ga 1.44 2.13 0.09; O -0.22 2.58 -0.67; O 0.56 -2.71 0.22; Ga -0.12 -2.38 -1.49; Ga -2.44 -1.53 -0.16; Zn 2.57 -0.64 -1.26; O -1.76 -1.59 -1.87; O 1.27 -1.57 -2.36; O -2.88 1.22 -1.55", "imaginary_wavenumber_cm⁻¹": 844, "over_the_lowest_site_eV": {"r²SCAN": 1.23, "HSE06": 1.32, "DD-PBE0": 1.36, "HISS": 1.52, "HSE06, relaxed": 1.33}, "prefactor_from_r²SCAN's_lowest_site_THz": {"100 °C": 880.0, "200 °C": 450.0, "300 °C": 300.0, "400 °C": 240.0}, "share_of_the_network's_resistance_in_r²SCAN": {"100 °C": "10%", "400 °C": "11%"}}, {"step": "the proton moves to another O", "top": "a saddle", "sites": ["In2Zn", "Ga2Zn"], "H_moves_Å": 1.82, "film's_change": {"furthest_move": "Ga by 0.38 Å"}, "hydrogen": [{"nearest_O_Å": 1.235, "next_O_Å": 1.27, "between_those_O_Å": 2.5, "nearest_O's_metals": "Zn at 1.98 Å (4 O), In at 2.10 Å (5 O), In at 2.46 Å (5 O)", "Bader_charge_e": 0.6}], "atoms_within_3.5_Å_of_the_moving_H_xyz": "H 0.00 0.00 0.00; O -0.56 0.16 1.09; O 0.71 -0.14 -1.04; Zn -1.34 1.85 0.42; In 1.18 -0.43 2.09; Ga -0.22 -1.46 -2.09; O 0.11 2.52 -0.68; Ga 0.77 1.50 -2.07; O -1.92 -1.52 -1.54; O 2.25 -1.81 0.98; O 2.27 1.35 1.66; Zn -1.66 -2.75 -0.06; Zn 3.07 -0.88 -0.61; O -2.85 1.44 -0.68", "imaginary_wavenumber_cm⁻¹": 1101, "over_the_lowest_site_eV": {"r²SCAN": 1.3, "HSE06": 1.44, "DD-PBE0": 1.49, "HISS": 1.68, "HSE06, relaxed": 1.44}, "prefactor_from_r²SCAN's_lowest_site_THz": {"100 °C": 7100.0, "200 °C": 2500.0, "300 °C": 1400.0, "400 °C": 1000.0}, "share_of_the_network's_resistance_in_r²SCAN": {"100 °C": "11%", "400 °C": "7%"}, "sets_the_barrier_in": ["r²SCAN"]}, {"step": "the proton turns on its O", "top": "a saddle", "sites": ["In2GaZn"], "H_moves_Å": 2.12, "film's_change": {"furthest_move": "O by 0.22 Å"}, "hydrogen": [{"nearest_O_Å": 0.965, "next_O_Å": 2.33, "between_those_O_Å": 2.79, "nearest_O's_metals": "In at 2.15 Å (6 O), In at 2.27 Å (6 O), Zn at 2.47 Å (5 O)", "Bader_charge_e": 0.51}], "atoms_within_3.5_Å_of_the_moving_H_xyz": "H 0.00 0.00 0.00; O -0.39 -0.80 -0.37; Zn 0.13 -1.07 2.03; O 1.72 0.69 -1.41; Ga 0.73 2.14 -0.76; In -2.04 0.13 -1.38; In 1.57 -1.48 -1.28; O -1.00 1.97 -1.40; O 1.79 -1.58 1.10; O -0.26 0.59 2.79; O 0.69 2.87 0.95; O -1.19 -2.45 1.74; O -3.33 -0.40 0.41; Ga 0.89 2.00 2.60", "imaginary_wavenumber_cm⁻¹": 97, "over_the_lowest_site_eV": {"r²SCAN": 1.15, "HSE06": 1.32, "DD-PBE0": 1.36, "HISS": 1.57, "HSE06, relaxed": 1.31}, "prefactor_from_r²SCAN's_lowest_site_THz": {"100 °C": 110.0, "200 °C": 110.0, "300 °C": 110.0, "400 °C": 110.0}, "share_of_the_network's_resistance_in_r²SCAN": {"100 °C": "8%", "400 °C": "4%"}, "sets_the_barrier_in": ["HISS"]}, {"step": "the proton moves to another O", "top": "a saddle", "sites": ["In2GaZn", "In2GaZn"], "H_moves_Å": 1.63, "film's_change": {"furthest_move": "O by 1.19 Å", "move_over_0.5_Å": "4 O and 1 Zn", "bonds_broken": "2 In–O and 2 Zn–O", "bonds_made": "2 In–O and 2 Ga–O"}, "hydrogen": [{"nearest_O_Å": 1.2, "next_O_Å": 1.24, "between_those_O_Å": 2.39, "nearest_O's_metals": "Ga at 1.91 Å (4 O), Zn at 2.04 Å (4 O), In at 2.20 Å (6 O)", "Bader_charge_e": 0.62}], "atoms_within_3.5_Å_of_the_moving_H_xyz": "H 0.00 0.00 0.00; O 1.03 -0.14 -0.60; O -1.20 -0.19 0.25; In -0.42 -0.07 -2.24; Zn 1.80 -1.04 1.06; Zn -1.21 -2.15 0.21; Ga 2.00 1.37 -1.24; O 1.56 0.41 2.24; O 0.59 -2.54 0.89; Ga -2.57 0.99 0.43; O 0.63 1.74 -2.42; O -1.48 -1.96 -1.84; O -2.08 2.49 -0.51; O 2.16 2.54 0.20", "imaginary_wavenumber_cm⁻¹": 858, "over_the_lowest_site_eV": {"r²SCAN": 1.34, "HSE06": 1.38, "DD-PBE0": 1.4, "HISS": 1.47, "HSE06, relaxed": 1.38}, "prefactor_from_r²SCAN's_lowest_site_THz": {"100 °C": 4100.0, "200 °C": 2100.0, "300 °C": 1400.0, "400 °C": 1100.0}, "share_of_the_network's_resistance_in_r²SCAN": {"100 °C": "3%", "400 °C": "3%"}, "sets_the_barrier_in": ["HSE06", "DD-PBE0", "HSE06, relaxed"]}], "long-range_barrier_eV": {"r²SCAN": 1.3, "HSE06": 1.38, "DD-PBE0": 1.4, "HISS": 1.56, "HSE06, relaxed": 1.38}, "its_range_across_methods": {"eV": 0.26, "percent_of_their_mean": 19}, "that_barrier_plus_the_lowest_site's_formation_energy_eV": {"r²SCAN": 0.13, "HSE06": 0.31, "DD-PBE0": 0.7, "HISS": 0.7, "HSE06, relaxed": 0.33}, "level_(+1/−1)_between_the_lowest_forms,_with_H⁻_alone_at_−1,_from_the_conduction_edge_eV": {"r²SCAN": 0.94, "HSE06": 0.8, "DD-PBE0": 0.41, "HISS": 0.51, "HSE06, relaxed": 0.77}, "that_level_with_the_lower_of_H⁻_and_a_hydroxyl_beside_two_trapped_electrons_eV": {"r²SCAN": 0.64, "HSE06": 0.48, "DD-PBE0": 0.1, "HISS": 0.26, "HSE06, relaxed": 0.44}, "methods_agree_on_that_one's_sign": true, "diffusivity": {"100 °C": {"log10_of_D_in_cm²/s": {"r²SCAN": -16.1, "HSE06": -17.7, "DD-PBE0": -18.2, "HISS": -20.6, "HSE06, relaxed": -17.6}, "range_in_decades": 4.4, "log10_of_D_at_the_edge": "the same", "proton's_over_deuteron's_in_r²SCAN": 2.4}, "200 °C": {"log10_of_D_in_cm²/s": {"r²SCAN": -13.0, "HSE06": -14.1, "DD-PBE0": -14.4, "HISS": -16.2, "HSE06, relaxed": -14.0}, "range_in_decades": 3.2, "log10_of_D_at_the_edge": "the same", "proton's_over_deuteron's_in_r²SCAN": 1.8}, "300 °C": {"log10_of_D_in_cm²/s": {"r²SCAN": -10.9, "HSE06": -11.7, "HISS": -13.3, "HSE06, relaxed": -11.6}, "range_in_decades": 2.4, "log10_of_D_at_the_edge": "the same", "proton's_over_deuteron's_in_r²SCAN": 1.6}, "400 °C": {"log10_of_D_in_cm²/s": {"r²SCAN": -9.5, "HSE06": -10.0, "DD-PBE0": -10.2, "HISS": -11.3, "HSE06, relaxed": -10.0}, "range_in_decades": 1.9, "log10_of_D_at_the_edge": "the same", "proton's_over_deuteron's_in_r²SCAN": 1.5}}, "Arrhenius_fit_of_D": {"activation_energy_eV": {"r²SCAN": 1.11, "HSE06": 1.28, "DD-PBE0": 1.33, "HISS": 1.53, "HSE06, relaxed": 1.27}, "log10_of_D0_in_cm²/s": {"r²SCAN": -1.2, "HSE06": -0.4, "DD-PBE0": -0.2, "HISS": 0.1, "HSE06, relaxed": -0.5}}, "notes": ["The defect was undone at 74 minima of charge +1, and the film gained under 0.05 eV at each."], "run_times": ["rough r²SCAN relaxations of a search, in our DFT code, 10 runs (168 atoms): 33 to 104 s each on 4 vCPUs (AMD EPYC, Intel Xeon).", "rough r²SCAN searches for saddles, from guesses or nudged elastic bands, with their descents, in our DFT code, 28 runs (169 atoms): 488 to 2,617 s each on 4 vCPUs (AMD EPYC).", "rough r²SCAN searches for saddles, from guesses or nudged elastic bands, with their descents, in our DFT code, 92 runs (169 atoms): 25 to 125 s each on one H200.", "rough r²SCAN relaxations of a search, in our DFT code, 53 runs (168 atoms): 7 to 17 s each on one H200.", "rough r²SCAN searches for saddles, from guesses or nudged elastic bands, with their descents, in our DFT code, 11 runs (169 atoms): 99 to 429 s each on 8 vCPUs (AMD EPYC, Intel Xeon).", "rough r²SCAN relaxations of a search, in our DFT code, 17 runs (168 atoms): 24 to 86 s each on 8 vCPUs (AMD EPYC, Intel Xeon).", "r²SCAN relaxation and single point, in our DFT code, 8 runs (169 atoms): 13 to 20 s each on one H200.", "single points in HSE06, DD-PBE0, HISS, with the search for lower states, in our DFT code, 17 runs (169 atoms): 38 to 58 s each on one H200.", "HSE06 relaxation and single point, in our DFT code, 8 runs (169 atoms): 20 to 27 s each on one H200.", "the whole cell's rough r²SCAN force constants, by finite differences, in our DFT code, 16 runs (169 atoms): 121 to 194 s each on one H200.", "r²SCAN saddle search and single point, in our DFT code, 9 runs (169 atoms): 14 to 30 s each on one H200.", "HSE06 saddle search and single point, in our DFT code, 9 runs (169 atoms): 27 to 42 s each on one H200.", "the molecule H₂ in each method, in our DFT code (2 atoms): 114 s on 8 vCPUs (AMD EPYC).", "r²SCAN saddle search and single point, in our DFT code, 10 runs (169 atoms): 228 to 567 s each on 8 vCPUs (AMD EPYC, Intel Xeon).", "single points in HSE06, DD-PBE0, HISS, with the search for lower states, in our DFT code, 11 runs (169 atoms): 39 to 66 s each on one H100.", "HSE06 saddle search and single point, in our DFT code, 10 runs (169 atoms): 30 to 44 s each on one H100.", "the whole cell's rough r²SCAN force constants, by finite differences, in our DFT code, 10 runs (169 atoms): 140 to 176 s each on one H100.", "r²SCAN relaxation and single point, in our DFT code (169 atoms): 306 s on 8 vCPUs (Intel Xeon).", "HSE06 relaxation and single point, in our DFT code (169 atoms): 24 s on one H100."]}